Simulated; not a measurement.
{"material": "amorphous Al₇₉Hf₁₆Ta₅ oxide", "nominal_atomic_percent": {"Al": 30.04, "Hf": 6.08, "O": 61.98, "Ta": 1.9}, "how_its_cells_were_made": "The learned potential PET-MAD-S 1.6 cooled 6 melts of about 100 atoms (starting temperature 3200 to 3600 K) at 70 to 78 K/ps, with its pressure corrected to DFT's, to 45% of their starting temperature, and then to 300 K in a few ps. VASP, in r²SCAN+rVV10 without spin, then relaxed each glass's atoms and volume at 0 K. Springs kept the hot anions from pairing. So fast a quench leaves more disorder than a real glass has, and the composition may really crystallise or unmix.", "cells": 6, "density": {"method": "The volume that VASP's r²SCAN+rVV10 gave after the learned potential's quench.", "known_error": "It was 4% from the measured density (root mean square) in 45 oxide glasses and dense films.", "g_per_cm3": 4.94}, "thermal_conductivity": {"method": "Calculated by the harmonic theory of Allen and Feldman, in r²SCAN+rVV10 without spin, by our plane-wave PAW DFT code. That relaxed each cell's atoms again at its volume, to 0.003 eV/Å, and found its force constants by perturbation theory, at 500 eV and Γ. They were interpolated to 4×4×4 wavevectors, with the long-ranged forces of the Born charges. A mode's diffusivity sums its couplings to the others by the heat flux, and we gave that sum's delta function a Gaussian's standard deviation of 1.4 to 1.5 meV, which is four spacings of the lower half of the modes. The modes have Bose–Einstein statistics, and the structure is frozen at every temperature. Anharmonicity, the long free paths of sound waves, any electrons' heat and a film's interfaces are left out.", "known_error": "It usually reads low, and it failed its check on films. For about 55 bulk oxide glasses at room temperature, it gave a median 0.8 of the measured value, and 0.65 to 1.1 for eight in ten. About a quarter of those were measured as diffusivities, which we multiplied by our own heat capacities. For 19 oxide and nitride films the median was 0.8 too, but that range was 0.5 to 1.6, and it predicted the changes between one laboratory's films no better than assuming none. In–Zn and In–Ga–Zn oxides read 0.45 to 0.75, and no oxide of Hf or Zr could be checked. Other temperatures are nearly unchecked, and the cold values can be much lower still, as Si₃N₄'s was at 100 K.", "numerical_tests": "In tests on three to fourteen oxide cells each, other k-points, a higher cutoff or HSE06 moved the value at 300 K by under 2%. Twice the atoms moved Al₂O₃'s by 2%, and SiO₂'s by −1 ± 8%. VASP's force constants, with our own sum, agreed within 3% in two cells.", "at_300_k_w_per_m_k": 1.15, "its_standard_error_over_the_cells": 0.02, "by_cell_at_300_k_w_per_m_k": {"1": 1.15, "2": 1.1, "3": 1.12, "4": 1.22, "5": 1.08, "6": 1.23}, "thermal_diffusivity_at_300_k_mm2_per_s": 0.452, "by_temperature_w_per_m_k": {"100 K": 0.422, "150 K": 0.675, "200 K": 0.879, "250 K": 1.03, "300 K": 1.15, "400 K": 1.3, "500 K": 1.38, "600 K": 1.44}}, "minimum_thermal_conductivity": {"method": "Cahill and Pohl's formula, for comparison, with the speeds of sound from Voigt's averages of VASP's r²SCAN+rVV10 elastic constants. For those a learned potential proposed how the ions follow a strain.", "known_error": "For about 75 oxides and nitrides, the value at 300 K was a median 1.0 times the measured one, and 0.7 to 1.6 for eight in ten. Such cells' Young's moduli average about a fifth under the measured ones, so the speeds are probably a tenth low.", "longitudinal_and_transverse_speeds_km_per_s": [6.52, 3.56], "at_300_k_w_per_m_k": 1.3, "at_high_temperature_w_per_m_k": 1.5}, "thermodynamics": {"method": "Our harmonic sums over the same r²SCAN+rVV10 modes of our DFT code, at constant volume.", "known_error": "They weren't checked against measurements. They leave out anharmonicity, expansion, the glass transition and the configurational entropy.", "heat_capacity_j_per_g_k": {"100 K": 0.16, "150 K": 0.273, "200 K": 0.371, "250 K": 0.452, "300 K": 0.515, "400 K": 0.6, "500 K": 0.652, "600 K": 0.684}, "vibrational_entropy_at_300_k_j_per_k_and_mole_of_atoms": 14.6, "zero_point_energy_mev_per_atom": 85.9}, "vibrations": {"method": "Our sums over the same harmonic r²SCAN+rVV10 modes and Allen–Feldman diffusivities of our DFT code, with the cells pooled. A participation ratio is 1 where all atoms share a mode's energy equally.", "known_error": "They weren't checked against measurements. In four cells of various glasses, VASP's wavenumbers agreed within about 5 cm⁻¹ (root mean square). So small a cell describes the lowest band poorly, and overstates a localised mode's participation ratio.", "columns": ["per cent of the modes", "their mean diffusivity in mm²/s", "per cent of the conductivity at 300 K", "their mean participation ratio at Γ", "per cent of the infrared intensity at Γ, by the Born charges of every cell"], "by_wavenumber_per_cm": {"0 to 100": [4.2, 0.753, 10.4, 0.13, 0.6], "100 to 200": [11.5, 0.474, 17.3, 0.31, 3.1], "200 to 300": [14.1, 0.502, 20.9, 0.47, 6.2], "300 to 400": [14.6, 0.487, 18.7, 0.46, 11.5], "400 to 500": [13.0, 0.451, 13.4, 0.44, 16.1], "500 to 600": [12.5, 0.373, 8.9, 0.41, 18.2], "600 to 700": [10.6, 0.301, 5.0, 0.36, 19.0], "700 to 800": [9.1, 0.26, 3.0, 0.27, 13.9], "800 to 900": [7.2, 0.264, 1.9, 0.21, 8.2], "900 to 1000": [2.9, 0.216, 0.5, 0.11, 2.8], "1000 to 1100": [0.3, 0.042, 0.0, 0.02, 0.5]}}, "dielectric_response": {"method": "Perturbation theory in r²SCAN+rVV10 by our DFT code, on a shifted 2×2×2 mesh, with the ions' part from the harmonic modes at Γ. One soft mode can dominate that part in a cell, so these are medians over every cell.", "known_error": "These weren't themselves checked against measurements. In 356 oxide cells both constants were a median 2% above those of a method in VASP, whose static constant erred by about 25% against measured oxides. That one was 1.6 to 1.8 times too high for five of nine films with much La or Zr, and only 0.4 to 0.6 of the four highest measured constants, those of Nb₂O₅, SrTa₂O₆, LaLuO₃ and a bismuth borate.", "electronic_dielectric_constant": 3.26, "static_dielectric_constant": 11.7, "mean_born_charges_e": {"Al": 2.88, "Hf": 4.62, "O": -2.0, "Ta": 5.17}}, "run_times": ["r²SCAN+rVV10 relaxation, perturbation theory with a field and Allen–Feldman sums in our DFT code, 6 runs (100 atoms): 384 to 456 s each on 16 vCPUs (AMD EPYC)."]}